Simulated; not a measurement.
{"step": "cyclo[CH2CH2CHCHCH]* → CpH* + H*", "abbreviations": {"CpH": "cyclopentadiene, C5H6"}, "face": "NiSi(010)", "about": "Part of a network of reactions for the thermal atomic layer deposition of NiSi on itself. The slab was cut from the crystal at rev-vdW-DF2's lattice (a = 5.156, b = 3.364, c = 5.600 Å), and is 6.7 Å thick, with its lowest 40% of atoms held and Ni and Si outermost. In rev-vdW-DF2 its surface energy is 16% above that of the lowest face that was tried, (111), at chemical potentials midway between those of the film's equilibria with its two neighbouring solids. In rev-vdW-DF2's tests of this slab with Cl, CO and an adatom, a finer k-mesh than the energies' moved an energy of adsorption by up to 0.01 eV (0.9%), a wider cell (where the site was the same) by 0.05 eV (3.9%), and more held layers by 0.03 eV (2.3%), where the percentages are of those energies' mean size. Large adsorbates in the wide cell also shift the top atoms sideways, by up to 0.5 Å, which those tests don't cover. ", "method": "Plane-wave PAW DFT in our DFT code. rev-vdW-DF2 made the structures and vibrations, from starts that learned potentials proposed, and r²SCAN+rVV10, optB88-vdW and RPBE are single points on those structures. optB88-vdW is close kin to rev-vdW-DF2, so their agreement shows little, and RPBE has no dispersion, so it binds large fragments too weakly. A star marks what is adsorbed. Each fragment is alone in its cell on a clean face, where a film that grows is crowded and rough. Energies are electronic, with no zero-point energy unless they say so. The slab is Ni40Si40, with its lowest 32 atoms held, in a cell of 1.16 nm² by 25 Å, with a dipole correction. Its k-mesh is 2×2 shifted for structures and 3×3 shifted for energies, which are extrapolated from a Gaussian smearing of 0.2 eV. Each energy had a search for lower electronic states. rev-vdW-DF2's also tested for a magnet, and the other methods have spin only where it found one. Wavenumbers are with the slab held still, so by the reduced mass the stretch of a bond to one of its atoms is too low, by up to about half where that atom is much the lighter. Reactants and products are each at their lowest found, and apart, from runs that aren't among those timed here. Atoms count as bonded within 1.22 times the sum of their covalent radii plus 0.1 Å, and hollows of different stacking aren't told apart.", "search": "The learned potential PET-MAD began 18 scans and 40 guesses with the bonds half made, and refined the lowest, which it also tried at 24 other places. Another learned potential climbed from 32 copies of the lowest tops. DFT tried 1 of the lowest paths, and a lower one may exist. Moves between sites and conformers are taken to be faster than the step. One calculator jumped between all these structures, which is the likely cause of any warning on its trajectory's energy.", "known_errors": ["Against 15 barriers of small molecules on Ru, Rh, Ir and NiAl, derived from measurements (three are those of functionals that match molecular beams, one of them RPBE), the mean absolute error was 0.41 eV (46% of the mean size) in rev-vdW-DF2, 0.50 (55%) in r²SCAN+rVV10, 0.35 (39%) in optB88-vdW and 0.16 (18%) in RPBE. On average rev-vdW-DF2 put the 7 from the gas 0.56 eV (77%) too low, the 5 splittings on the surface 0.29 eV (31%) too low and the 3 recombinations 0.28 eV (22%) too high. In rev-vdW-DF2, 29 differences between them of over 0.2 eV (0.87 on average) were 58% off, and 86% had the right sign. So rev-vdW-DF2 missed our pass mark (0.2 eV and 25%, with differences under 50% off and 85% right in sign). RPBE met it. Trends between faces are barely tested. No measured case had a halogen, a precursor or a large ligand, or was on Mo or a silicide.", "A random 162 steps were searched again on PET-MAD alone, about three times as hard and from another seed. In rev-vdW-DF2 its top was over 0.1 eV lower (about 14% of a typical barrier) in 24, and that much higher in 11. Only 10 of the lower ones were converged saddles that lead to the products, and those were at most 0.5 eV lower.", "As a test of the program alone, VASP made r²SCAN+rVV10 single points on the same structures for 1099 steps of smaller fragments without spin. Its barriers differed from our DFT code's by a mean 0.004 eV (0.6% of their mean size), and by at most 0.03."], "outcome": "The top is a saddle that was converged on DFT's forces, with a negative curvature along its mode. DFT relaxations from its two sides gave the structures before and after it. Those could stop at 0.05 eV/Å, so either may be a shelf and no true minimum.", "top_above_the_reactants_eV": {"rev-vdW-DF2": 0.35, "r²SCAN+rVV10": 0.34, "optB88-vdW": 0.48, "RPBE": 0.59, "range": "0.25 eV, 57% of their mean size (0.14 eV without RPBE)"}, "reaction_energy_eV": {"rev-vdW-DF2": -0.38, "r²SCAN+rVV10": -0.48, "optB88-vdW": -0.32, "RPBE": -0.16, "range": "0.32 eV, 96% of their mean size (0.16 eV without RPBE)", "signs": "agree"}, "rates": {"about": "By transition-state theory, at kT/h over the highest in free energy of the top and the two sides, with no tunnelling, diffusion or count of equivalent paths. Where two fragments meet, a constant is per site, and is to be multiplied by both coverages. The adsorbate's atoms vibrate harmonically on a rigid slab, with imaginary modes and those under 50 cm⁻¹ raised to that, which understates the entropy of what is loosely bound.", "°C": [200, 300, 400], "forward": {"rev-vdW-DF2_zero_point_change_to_the_top_eV": -0.13, "rev-vdW-DF2_prefactor_over_the_top_at_300_°C_per_s": "7.0e+12", "log10_rate_constant_per_s": {"rev-vdW-DF2": [10.5, 11.0, 11.3], "r²SCAN+rVV10": [10.6, 11.1, 11.4], "optB88-vdW": [9.1, 9.8, 10.3], "RPBE": [7.9, 8.8, 9.4], "range": [2.7, 2.3, 2.0], "range_without_RPBE": [1.5, 1.3, 1.1]}}, "backward": {"rev-vdW-DF2_zero_point_change_to_the_top_eV": -0.03, "rev-vdW-DF2_prefactor_over_the_top_at_300_°C_per_s": "4.6e+12", "log10_rate_constant_per_s": {"rev-vdW-DF2": [5.2, 6.6, 7.5], "r²SCAN+rVV10": [4.2, 5.7, 6.8], "optB88-vdW": [4.5, 5.9, 6.9], "RPBE": [4.9, 6.3, 7.2], "range": [1.0, 0.9, 0.7], "range_without_RPBE": [1.0, 0.9, 0.7]}}}, "in_rev-vdW-DF2": {"apart": {"cyclo[CH2CH2CHCHCH]*": "C to 1 Si (×3)", "CpH*": "C to 1 Si (×2); C to 1 Ni (×2)", "H*": "H to 1 Si"}, "along_the_path": {"before": {"eV_against_the_top_on_the_structures_mesh": -0.12, "parting_C8–H9_Å": 1.15, "bonded": "C to 1 Si (×2); C to 1 Ni"}, "top": {"eV_against_the_top_on_the_structures_mesh": 0.0, "parting_C8–H9_Å": 1.46, "bonded": "C to 1 Si (×2); C to 1 Ni (×2); H to 1 Ni"}, "after": {"eV_against_the_top_on_the_structures_mesh": -0.33, "parting_C8–H9_Å": 2.35, "bonded": "C to 1 Si (×2); C to 1 Ni (×2); H to 2 Ni"}}, "at_the_top": {"bonds_to_the_slab_Å": {"C1–Si(s)": [1.95], "C3–Si(s)": [1.94], "C8–Ni(s)": [2.16], "H9–Ni(s)": [1.61], "C11–Ni(s)": [2.07]}, "own_bonds_Å": {"C1–C3": 1.56, "C3–C5": 1.53, "C5–C8": 1.53, "C1–C11": 1.52, "C8–C11": 1.45}, "bader_charge_e": -1.28, "bader_charges_e": {"C1": -0.59, "C3": -0.59, "C5": 0.05, "C8": -0.09, "C11": -0.13}, "work_function_eV": {"clean": 5.01, "with_it": 4.27}, "d_band_centre_of_the_bonded_atoms_when_clean_eV": -1.77, "largest_move_of_a_slab_atom_Å": 0.32, "wavenumbers_cm-1": "780i 153 196 232 307 330 435 495 637 668 729 787 839 862 908 910 960 975 1007 1046 1068 1097 1138 1148 1192 1238 1275 1313 1426 1565 2848 2908 2976 2993 3046 3075", "structure_Å": "C1 0.00 0.00 1.67; H2 -0.57 0.34 2.56; C3 0.20 -1.54 1.71; H4 -0.71 -2.11 1.95; C5 1.35 -1.73 2.72; H6 1.81 -2.72 2.69; H7 1.00 -1.53 3.75; C8 2.28 -0.59 2.31; H9 3.01 -1.33 1.29; H10 3.14 -0.33 2.93; C11 1.44 0.47 1.78; H12 1.66 1.51 2.02; Si(s) -1.00 0.61 0.11; Si(s) 0.92 -1.96 -0.04; Ni(s) 2.59 -0.22 0.20"}}, "run_times": ["a search for a fragment's poses with the learned potential PET-MAD (92 atoms): 493 s on 16 vCPUs (AMD EPYC).", "a search for a step's saddles with the learned potential PET-MAD (92 atoms): 910 s on 16 vCPUs (Intel Xeon).", "rev-vdW-DF2 search for a saddle and its ends in our DFT code, with the learned potential PET-MAD choosing the steps (92 atoms): 250 s on 16 vCPUs (AMD EPYC).", "rev-vdW-DF2 relaxation of a slab in our DFT code (80 atoms): 40 s on 16 vCPUs (Intel Xeon).", "rev-vdW-DF2 single point on a slab in our DFT code, with a search for lower electronic states, 3 runs (80 to 92 atoms): 38 to 545 s each on 16 vCPUs (AMD EPYC, Intel Xeon).", "r²SCAN+rVV10 single point on a slab in our DFT code, with a search for lower electronic states, 2 runs (80 to 92 atoms): 249 to 477 s each on 16 vCPUs (Intel Xeon).", "optB88-vdW single point on a slab in our DFT code, with a search for lower electronic states, 2 runs (80 to 92 atoms): 35 to 55 s each on 16 vCPUs (AMD EPYC).", "RPBE single point on a slab in our DFT code, with a search for lower electronic states, 2 runs (80 to 92 atoms): 28 to 60 s each on 16 vCPUs (AMD EPYC).", "searches for saddles and their ends with a learned potential, and not DFT (92 atoms): 24 s on one shared H100.", "rev-vdW-DF2 force constants of an adsorbate by finite differences in our DFT code, 2 runs (92 atoms): 541 to 704 s each on 16 vCPUs (AMD EPYC)."]}